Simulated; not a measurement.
{"formula": "Li3AlH6", "space_group": "R-3", "property": "infrared spectrum", "method": {"name": "r²SCAN, from the harmonic vibrations at Γ and the Born charges", "program": "dft", "known_error": "In our tests of r²SCAN on 200 measured infrared and Raman lines of 41 crystals, half of the frequencies were within 1.6% and nine in ten within 7%, soft ones worst, but no intensity was compared with a measurement."}, "notes": ["By symmetry, the optical modes are 9Ag + 9Eg, seen in Raman spectra alone; and 10Au + 10Eu, seen in infrared spectra alone.", "Only a few kinds of bond are examined in naming a mode's motion, so it may also stretch others.", "The lines are at their harmonic, transverse frequencies. Stability away from Γ wasn't calculated. Intensities are areas, averaged over directions and for a mole of the formula as it's written. A relative one has the largest as 100, and is null where symmetry forbids the line. Brackets give the direction of the field that is absorbed. Only the main shares of the kinetic energy are given.", "The remaining notes are on the crystal's structure and ground state.", "The gap in r²SCAN is typically 20 to 30% too narrow, by our tests."], "caution": "Some of these results are doubtful; see the notes after them.", "structure": {"cell": {"a": 7.984, "c": 9.411}, "sites": [["Li", "18f", 0.0431, 0.2685, 0.2078], ["Al", "3a", 0, 0, 0], ["Al", "3b", 0, 0, 0.5], ["H", "18f", 0.0227, 0.1828, 0.8883], ["H", "18f", 0.027, 0.195, 0.4003]], "relaxed_in": "r²SCAN", "starting_structure": "a measured one, of the deuterated compound, from the Crystallography Open Database"}, "values": {"infrared_active_lines": 20, "strongest_line_cm-1": 792, "its_intensity_km_per_mol": 3351, "total_intensity_km_per_mol": 15317, "highest_polar_longitudinal_frequency_cm-1": 1574, "lines": [{"frequency_cm-1": 198, "symmetry": "Eu (⊥ c)", "relative_intensity": 0, "raman_active": false, "kinetic_energy": "Al 65%, Li 30%", "motion": "shifts AlH₆ groups"}, {"frequency_cm-1": 199, "symmetry": "Au (∥ c)", "relative_intensity": 0, "raman_active": false, "kinetic_energy": "Al 61%, Li 35%", "motion": "shifts AlH₆ groups"}, {"frequency_cm-1": 247, "symmetry": "Eu (⊥ c)", "relative_intensity": 0, "raman_active": false, "kinetic_energy": "Li 83%, Al 15%"}, {"frequency_cm-1": 255, "symmetry": "Eg", "relative_intensity": null, "raman_active": true, "kinetic_energy": "Li 98%"}, {"frequency_cm-1": 275, "symmetry": "Ag", "relative_intensity": null, "raman_active": true, "kinetic_energy": "Li 99%"}, {"frequency_cm-1": 280, "symmetry": "Ag", "relative_intensity": null, "raman_active": true, "kinetic_energy": "Li 98%"}, {"frequency_cm-1": 280, "symmetry": "Au (∥ c)", "relative_intensity": 0, "raman_active": false, "kinetic_energy": "Li 74%, Al 24%"}, {"frequency_cm-1": 295, "symmetry": "Au (∥ c)", "relative_intensity": 2, "raman_active": false, "kinetic_energy": "Li 72%, Al 27%"}, {"frequency_cm-1": 325, "symmetry": "Eu (⊥ c)", "relative_intensity": 16, "raman_active": false, "kinetic_energy": "Li 69%, Al 24%"}, {"frequency_cm-1": 331, "symmetry": "Eg", "relative_intensity": null, "raman_active": true, "kinetic_energy": "Li 98%"}, {"frequency_cm-1": 360, "symmetry": "Eu (⊥ c)", "relative_intensity": 13, "raman_active": false, "kinetic_energy": "Li 73%, Al 23%"}, {"frequency_cm-1": 373, "symmetry": "Eg", "relative_intensity": null, "raman_active": true, "kinetic_energy": "Li 98%"}, {"frequency_cm-1": 375, "symmetry": "Ag", "relative_intensity": null, "raman_active": true, "kinetic_energy": "Li 98%"}, {"frequency_cm-1": 389, "symmetry": "Au (∥ c)", "relative_intensity": 8, "raman_active": false, "kinetic_energy": "Li 75%, Al 17%"}, {"frequency_cm-1": 539, "symmetry": "Eg", "relative_intensity": null, "raman_active": true, "kinetic_energy": "H 98%", "motion": "turns AlH₆ groups"}, {"frequency_cm-1": 578, "symmetry": "Ag", "relative_intensity": null, "raman_active": true, "kinetic_energy": "H 99%", "motion": "turns AlH₆ groups"}, {"frequency_cm-1": 605, "symmetry": "Eg", "relative_intensity": null, "raman_active": true, "kinetic_energy": "H 97%", "motion": "turns AlH₆ groups"}, {"frequency_cm-1": 659, "symmetry": "Ag", "relative_intensity": null, "raman_active": true, "kinetic_energy": "H 97%", "motion": "turns AlH₆ groups"}, {"frequency_cm-1": 789, "symmetry": "Au (∥ c)", "relative_intensity": 28, "raman_active": false, "kinetic_energy": "H 92%", "motion": "bends AlH₆ groups"}, {"frequency_cm-1": 792, "symmetry": "Eu (⊥ c)", "relative_intensity": 100, "raman_active": false, "kinetic_energy": "H 90%", "motion": "bends AlH₆ groups"}, {"frequency_cm-1": 831, "symmetry": "Eu (⊥ c)", "relative_intensity": 87, "raman_active": false, "kinetic_energy": "H 94%", "motion": "bends AlH₆ groups"}, {"frequency_cm-1": 854, "symmetry": "Au (∥ c)", "relative_intensity": 39, "raman_active": false, "kinetic_energy": "H 96%", "motion": "bends AlH₆ groups"}, {"frequency_cm-1": 859, "symmetry": "Au (∥ c)", "relative_intensity": 20, "raman_active": false, "kinetic_energy": "H 95%", "motion": "bends AlH₆ groups"}, {"frequency_cm-1": 890, "symmetry": "Eu (⊥ c)", "relative_intensity": 15, "raman_active": false, "kinetic_energy": "H 98%", "motion": "bends AlH₆ groups"}, {"frequency_cm-1": 982, "symmetry": "Eu (⊥ c)", "relative_intensity": 6, "raman_active": false, "kinetic_energy": "H 93%", "motion": "bends AlH₆ groups"}, {"frequency_cm-1": 993, "symmetry": "Eg", "relative_intensity": null, "raman_active": true, "kinetic_energy": "H 100%", "motion": "bends AlH₆ groups"}, {"frequency_cm-1": 1001, "symmetry": "Ag", "relative_intensity": null, "raman_active": true, "kinetic_energy": "H 99%", "motion": "bends AlH₆ groups"}, {"frequency_cm-1": 1021, "symmetry": "Ag", "relative_intensity": null, "raman_active": true, "kinetic_energy": "H 100%", "motion": "bends AlH₆ groups"}, {"frequency_cm-1": 1023, "symmetry": "Au (∥ c)", "relative_intensity": 2, "raman_active": false, "kinetic_energy": "H 95%", "motion": "bends AlH₆ groups"}, {"frequency_cm-1": 1062, "symmetry": "Eg", "relative_intensity": null, "raman_active": true, "kinetic_energy": "H 100%", "motion": "bends AlH₆ groups"}, {"frequency_cm-1": 1356, "symmetry": "Au (∥ c)", "relative_intensity": 16, "raman_active": false, "kinetic_energy": "H 98%", "motion": "stretches Al–H antisymmetrically"}, {"frequency_cm-1": 1392, "symmetry": "Eg", "relative_intensity": null, "raman_active": true, "kinetic_energy": "H 100%", "motion": "stretches Al–H antisymmetrically"}, {"frequency_cm-1": 1423, "symmetry": "Eu (⊥ c)", "relative_intensity": 66, "raman_active": false, "kinetic_energy": "H 98%", "motion": "stretches Al–H antisymmetrically"}, {"frequency_cm-1": 1461, "symmetry": "Eu (⊥ c)", "relative_intensity": 12, "raman_active": false, "kinetic_energy": "H 98%", "motion": "stretches Al–H antisymmetrically"}, {"frequency_cm-1": 1462, "symmetry": "Eg", "relative_intensity": null, "raman_active": true, "kinetic_energy": "H 100%", "motion": "stretches Al–H antisymmetrically"}, {"frequency_cm-1": 1482, "symmetry": "Au (∥ c)", "relative_intensity": 27, "raman_active": false, "kinetic_energy": "H 98%", "motion": "stretches Al–H antisymmetrically"}, {"frequency_cm-1": 1659, "symmetry": "Ag", "relative_intensity": null, "raman_active": true, "kinetic_energy": "H 100%", "motion": "stretches Al–H symmetrically"}, {"frequency_cm-1": 1665, "symmetry": "Ag", "relative_intensity": null, "raman_active": true, "kinetic_energy": "H 100%", "motion": "stretches Al–H symmetrically"}]}, "ground_state": {"method": "r²SCAN", "program": "dft", "energy_above_hull_meV_per_atom": 0, "magnetic_order": "none"}, "notes_on_the_results": {"notes": ["The second strongest line, at 831 cm⁻¹, is 87% as strong as the strongest, so a small error could make them change places.", "The Born charges, as means over directions and each element's atoms, are 1.02 for Li, 2.09 for Al and −0.86 for H."]}, "run_times": {"this_property": ["r²SCAN DFPT Γ-point phonons, permittivity and Born charges with their ground state (20 atoms, 54 k-points, further k-points of its own for the field's response): 8 s on 16 vCPUs (AMD EPYC)."]}}